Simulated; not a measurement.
{"formula": "C13H10O5", "space_group": "P-1", "property": "relaxed structure and formation energy", "method": {"name": "r²SCAN+rVV10", "program": "dft", "known_error": "On molecular and organic crystals with hydrogen in our tests, none with a Hubbard U, it put 14 formation energies 0.1 eV per atom below their measured enthalpies, and made volumes 5% too small, on average. Its competing phases and elements may have used any of our builds. Put on one zero, their energies agreed within 0.13 meV per atom in nine of ten, but about one magnetic run in fifty ended in another state."}, "notes": ["The hull is built from a list of measured and predicted phases of these elements, in the same method. Most of those were relaxed by a learned potential and then loosely by DFT, which in a few left the potential's cell as it was.", "The formation energy leaves out zero-point energy, which matters with so much hydrogen.", "The cohesive energy is relative to free atoms, and not to free molecules.", "An organic compound can lie far above the hull and still keep, since its bonds change only over high barriers.", "The groups are judged by their atoms' distances, and leave out bonds to metals.", "A label such as C1 counts that element's sites, in the structure's order.", "The formation energy is relative to graphite, H₂ molecules and O₂ molecules.", "Our list of phases has no other structure of this formula, so none was compared.", "In a crystal of molecules, the gap in r²SCAN+rVV10 was typically 35 to 45% narrower than by G₀W₀ in our tests."], "structure": {"cell": {"a": 6.889, "b": 8.534, "c": 9.505, "alpha": 83.28, "beta": 88.21, "gamma": 74.8}, "sites": [["C", "2i", 0.0143, 0.3482, 0.2837], ["C", "2i", 0.0382, 0.2538, 0.4155], ["C", "2i", 0.0904, 0.702, 0.4722], ["C", "2i", 0.1431, 0.5117, 0.7409], ["C", "2i", 0.1811, 0.281, 0.1891], ["C", "2i", 0.2154, 0.1145, 0.4137], ["C", "2i", 0.2425, 0.5583, 0.4947], ["C", "2i", 0.2341, 0.7015, 0.0533], ["C", "2i", 0.2693, 0.4653, 0.6277], ["C", "2i", 0.2906, 0.918, 0.1627], ["C", "2i", 0.3401, 0.1482, 0.2808], ["C", "2i", 0.3673, 0.0442, 0.8226], ["C", "2i", 0.4368, 0.0017, 0.2071], ["H", "2i", 0.0677, 0.7765, 0.3706], ["H", "2i", 0.1634, 0.4404, 0.844], ["H", "2i", 0.1456, 0.6571, 0.1385], ["H", "2i", 0.1335, 0.7888, 0.9777], ["H", "2i", 0.2644, 0.9781, 0.7914], ["H", "2i", 0.3267, 0.6002, 0.0025], ["H", "2i", 0.341, 0.5143, 0.4086], ["H", "2i", 0.3078, 0.148, 0.8813], ["H", "2i", 0.3892, 0.3534, 0.6417], ["H", "2i", 0.4319, 0.8409, 0.6079], ["O", "2i", 0.1093, 0.9749, 0.1745], ["O", "2i", 0.2012, 0.3248, 0.0651], ["O", "2i", 0.2616, -0.0023, 0.5037], ["O", "2i", 0.3732, 0.778, 0.1102], ["O", "2i", 0.4765, 0.233, 0.3221]], "relaxed_in": "r²SCAN+rVV10", "before_relaxation": {"source": "a measured one from the Crystallography Open Database", "space_group": "P-1", "cell": {"a": 7.119, "b": 8.724, "c": 9.752, "alpha": 83.84, "beta": 88.92, "gamma": 74.02}, "sites": [["C", "2i", 0.0234, 0.3458, 0.2817], ["C", "2i", 0.0455, 0.2533, 0.4086], ["C", "2i", 0.0849, 0.7043, 0.485], ["C", "2i", 0.133, 0.5182, 0.7441], ["C", "2i", 0.1877, 0.2797, 0.191], ["C", "2i", 0.2218, 0.1171, 0.4088], ["C", "2i", 0.2363, 0.5659, 0.5101], ["C", "2i", 0.2423, 0.7032, 0.0599], ["C", "2i", 0.2603, 0.4753, 0.6375], ["C", "2i", 0.2906, 0.919, 0.1669], ["C", "2i", 0.341, 0.1474, 0.2803], ["C", "2i", 0.3795, 0.0456, 0.8212], ["C", "2i", 0.4336, 0.0016, 0.2079], ["H", "2i", 0.0709, 0.7666, 0.4002], ["H", "2i", 0.1512, 0.4583, 0.83], ["H", "2i", 0.1585, 0.6774, 0.1318], ["H", "2i", 0.1643, 0.7727, 0.9868], ["H", "2i", 0.2948, 0.9902, 0.7935], ["H", "2i", 0.3172, 0.6064, 0.0249], ["H", "2i", 0.3238, 0.5328, 0.4401], ["H", "2i", 0.332, 0.1344, 0.8696], ["H", "2i", 0.3647, 0.3834, 0.6515], ["H", "2i", 0.4417, 0.8334, 0.6273], ["O", "2i", 0.1174, 0.9723, 0.1808], ["O", "2i", 0.2066, 0.3221, 0.0711], ["O", "2i", 0.2695, 0.0034, 0.4965], ["O", "2i", 0.3728, 0.7829, 0.1146], ["O", "2i", 0.476, 0.228, 0.3202]]}}, "values": {"formation_energy_eV_per_atom": -0.291, "energy_above_hull_meV_per_atom": 281, "cohesive_energy_eV_per_atom": 5.21, "band_gap_eV": 2.65, "gap_is_direct": false, "least_direct_gap_eV": 2.67, "density_g_per_cm3": 1.53, "volume_Å3_per_atom": 9.56, "magnetic_order": "none", "covalent_groups_of_non_metals_per_formula_unit": {"C13H10O5": 1}, "dimensions_of_bonding": 0, "is_polar": false, "nearest_neighbours_Å": {"H–O": 0.98, "C–H": 1.08, "C–O": 1.21, "C–C": 1.33}, "neighbours": {"C1, C2 and C13": "3 C at 1.33 to 1.49 Å", "C3, C4, C7 and C9": "1 H at 1.08 Å and 2 C at 1.39 to 1.40 Å (C–C–C 117 to 121°)", "C5 and C6": "1 O at 1.21 to 1.22 Å and 2 C at 1.46 to 1.56 Å", "C8": "3 H at 1.09 Å and 1 O at 1.44 Å", "C10": "2 O at 1.22 and 1.33 Å (124° apart) and 1 C at 1.48 Å", "C11": "1 O at 1.42 Å and 3 C (1 at 1.49, 1 at 1.55 and 1 at 1.56 Å)", "C12": "2 H at 1.08 Å (118° apart) and 1 C at 1.33 Å", "H1, H2, H3, H4, H5, H6, H7, H8 and H9": "1 C at 1.08 to 1.09 Å", "H10": "1 O at 0.98 Å, facing 1 O at 1.76 Å (O–H···O 170°)", "O1, O2 and O3": "1 C at 1.21 to 1.22 Å", "O4": "2 C at 1.33 and 1.44 Å (116° apart)", "O5": "1 H at 0.98 Å and 1 C at 1.42 Å"}, "lowest_mixture_of_other_formulas": [{"formula": "H2O", "space_group": "R-3", "share_of_atoms": 0.536, "formation_energy_eV_per_atom": -1.067, "structure_is_from": "the Materials Project"}, {"formula": "C", "share_of_atoms": 0.464}], "energy_above_that_mixture_meV_per_atom": 281}, "measured": ["Measured at an unlisted temperature: a = 7.119 Å, b = 8.724 Å, c = 9.752 Å, α = 83.84°, β = 88.92° and γ = 74.02° (Acta Crystallographica E, 2007; COD 2213629). The relaxed volume is 7.5% smaller. In the measured cell, the relaxed fractional coordinates put every atom but H within 0.18 Å of its measured place, and every H within 0.37 Å. A measured place of H is often rough, above all where it was found with X-rays, which hardly see H and put it too near the atom that it is bonded to."], "notes_on_the_results": {"notes": ["DFT reaches this structure both by itself and after a learned potential has taken the relaxation's first steps. No distortion of lower symmetry was looked for, except any that an order of spins or orbitals brings, so the crystal may be unstable against one.", "Its volume ends 7% smaller than in the measured structure from which it began. The calculation leaves out thermal and zero-point expansion.", "The strongest bonds, judged by their lengths, form separate C₁₃H₁₀O₅ groups, and the shortest contact between those is H–O at 1.76 Å. Between atoms other than H it is O–O at 2.73 Å.", "No moments survive from a start with parallel spins.", "The band gap is indirect, from Γ to a point near k = (0.3, 0.13, 0.39). The least direct gap lies at a point near k = (0.28, 0.14, −0.04). Here k is in the reciprocal axes of the conventional cell."]}, "run_times": {"relaxation_and_ground_state": ["The learned potential PET-MAD, first guess at the structure, which DFT may not use (56 atoms): 37 s on 4 vCPUs (AMD EPYC).", "r²SCAN+rVV10 single point, 2 runs (56 atoms, 18 k-points, spin-polarised): 9 to 19 s each on 16 vCPUs (AMD EPYC).", "r²SCAN+rVV10 relaxation, 4 runs (56 atoms): from 10 s (24 k-points, 2 steps) to 28 s (18 k-points, 14 steps) on 16 vCPUs (AMD EPYC), summing to 85 s.", "r²SCAN+rVV10 single point with band energies, 3 runs (56 atoms, 24 k-points): from 9 s (bands at 15 k-points) to 13 s (bands at 37 k-points) on 16 vCPUs (AMD EPYC), summing to 34 s.", "Together these used 42 vCPU-minutes."]}}